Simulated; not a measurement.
{"formula": "Rb3KZn2Sn2", "space_group": "Pm", "property": "effective masses", "method": {"name": "r²SCAN without spin–orbit coupling or phonons, as the bare bands' conductivity masses, averaged over each edge's carriers at 300 K", "program": "The DFT code and BoltzTraP2 26.3.1", "known_error": "In our tests against HSE06 with spin–orbit coupling, r²SCAN's mean masses were 8% off for the electrons of 12 semiconductors and 13% off for the holes of nine, which were mostly too light."}, "notes": ["A carrier's mass is the harmonic mean over directions.", "The distance to the next band is the least at one k-point, among the states within 0.1 eV of the edge.", "Coordinates of k are in the reciprocal axes of the conventional cell."], "values": {"electron_mass_mₑ": 0.87, "electron_masses_by_direction_mₑ": {"at 4° from [10−1]": 0.68, "along b": 0.75, "at 6° from [101]": 1.5}, "electron_density_of_states_mass_mₑ": 1.1, "effective_density_of_conduction_states_at_300_K_per_cm3": 3e+19, "conduction_bottom_at": "near k = (0.03, 0, 0.03)", "distance_to_the_next_conduction_band_eV": 0.4, "hole_mass_mₑ": 1.2, "hole_masses_by_direction_mₑ": {"at 15° from [10−1]": 0.83, "along b": 1.1, "at 17° from [101]": 3.7}, "hole_density_of_states_mass_mₑ": 1.6, "effective_density_of_valence_states_at_300_K_per_cm3": 4.8e+19, "valence_top_at": "zone-boundary point k = (0.5, 0, −0.5)", "distance_to_the_next_valence_band_eV": 0.54}, "structure": {"cell": {"a": 6.85, "b": 6.618, "c": 7.139, "beta": 107.69}, "sites": [["Rb", "1a", 0, 0, 0], ["Rb", "1a", 0.3434, 0, 0.6729], ["Rb", "1b", 0.0515, 0.5, 0.3518], ["K", "1b", 0.7143, 0.5, 0.6819], ["Zn", "2c", 0.5253, 0.2493, 0.181], ["Sn", "1a", 0.7619, 0, 0.4252], ["Sn", "1b", 0.2986, 0.5, 0.9299]], "relaxed_in": "r²SCAN", "starting_structure": "a calculated one from the Open Quantum Materials Database"}, "ground_state": {"method": "r²SCAN", "program": "dft", "energy_above_hull_meV_per_atom": 2, "magnetic_order": "none"}, "notes_on_the_results": {"notes": ["The remaining notes are on the crystal's structure and ground state.", "At its size, the gap in r²SCAN is typically 20 to 40% too narrow, by our tests, and can be under half the real one."]}, "run_times": {"this_property": ["r²SCAN single point with band energies, 2 runs (8 atoms, 72 k-points): 20 s (bands at 1 k-point) and 35 s (bands at 60 k-points) on 4 vCPUs (Intel Xeon).", "r²SCAN single point with band energies, 4 runs (8 atoms, 72 k-points): from 16 s (bands at 256 k-points) to 41 s (bands at 320 k-points) on 16 vCPUs (Intel Xeon), summing to 1.9 min.", "BoltzTraP2, band interpolation and Boltzmann transport (8 atoms, 5 bands, 573 irreducible k-points): 4 s on 4 vCPUs (AMD EPYC).", "Together these used 35 vCPU-minutes."]}}